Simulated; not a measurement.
{"formula": "Bi2Se2S", "space_group": "R3m", "property": "point defect", "of": {"defect": "interstitial S"}, "method": {"name": "r²SCAN+rVV10 supercell at one k-point, searched from several starting structures in PBEsol, corrected for its size, and set against HSE06's band edges", "program": "VASP 6.6.1, with our DFT code for the band edges and the permittivity, and pydefect 0.10.1 for the correction"}, "notes": ["Charges from +4 to −2 were calculated, in a supercell of 50 atoms whose images lie 10.9 Å apart. There, at one mean-value k-point, away from Γ, VASP relaxed 24 defect structures with PBEsol, and then, with r²SCAN+rVV10, the best at each charge that the defect held. A relaxation stops, often at its first step in the second functional, once it is predicted to gain under 4 meV more in the first or 8 meV in the second, and that gain is counted. One that runs out of steps may have up to 50 meV left. The size correction (after Kumagai and Oba) uses a static permittivity of 13 to 83 by axis.", "Each charge's spin was chosen at a k-point that splits degenerate levels, and in PBEsol unless another came close there, so a higher one may be the true one. Only its likeliest places were calculated, so a lower one may have been missed. Only the nearest neighbours are listed, so longer bonds may be left out.", "The remaining notes are on the crystal's structure and ground state.", "The ground state's two gaps alone don't show whether spin–orbit coupling has inverted the bands.", "Without spin–orbit coupling, the gap in r²SCAN+rVV10 of a compound of Pb, Bi or Po can be far wider than the real one, as it is in PbTe and Bi₂Te₃.", "With spin–orbit coupling a gap in r²SCAN+rVV10 is usually too narrow, unless the bands are inverted, so it needn't be nearer the real one than the gap without."], "caution": "Some of these results are doubtful; see the notes after them.", "values": {"host_band_gap_eV": 1.11, "stable_charges": null, "transition_levels": [{"charges": "+4/+3", "above_valence_band_eV": 0.23, "below_conduction_band_eV": 0.88}, {"charges": "+3/+2", "above_valence_band_eV": null, "below_conduction_band_eV": null}, {"charges": "+2/0", "above_valence_band_eV": null, "below_conduction_band_eV": null}], "formation_energy_with_fermi_level_at_valence_band_top_eV": {"+4": 0.12, "+3": 0.35, "+2": null, "+1": 1.02, "0": 1.12}, "formation_energy_with_fermi_level_in_mid_gap_eV": null, "growth_for_these_energies": {"favours_the_defect": "most", "chemical_potentials_from_elements_at_0_K_eV": {"S": -0.03}, "in_equilibrium_with": ["the phases into which the crystal would decompose, in its place", "elemental Se", "solid Bi₂S₃ from the Materials Project", "solid Bi₂Se₃ from the Materials Project"]}, "opposite_growth": {"chemical_potentials_from_elements_at_0_K_eV": {"S": -0.76}, "in_equilibrium_with": ["the phases into which the crystal would decompose, in its place", "elemental Bi", "solid Bi₂S₃ from the Materials Project"], "adds_to_formation_energy_eV": 0.73}, "unpaired_electrons": {"+4": 0, "+3": 1, "+2": 0, "0": 0}}, "structure": {"cell": {"a": 4.104, "c": 28.899}, "sites": [["Bi", "3a", 0, 0, 0], ["Bi", "3a", 0, 0, 0.1981], ["Se", "3a", 0, 0, 0.3876], ["Se", "3a", 0, 0, 0.5985], ["S", "3a", 0, 0, 0.8168]], "relaxed_in": "r²SCAN+rVV10", "starting_structure": "a calculated one from the Open Quantum Materials Database"}, "ground_state": {"method": "r²SCAN+rVV10", "program": "our DFT code", "energy_above_hull_meV_per_atom": 23, "magnetic_order": "none"}, "notes_on_the_results": {"notes": ["Aligned by the mean electrostatic potential, HSE06's valence-band top lies 0.19 eV below r²SCAN+rVV10's, and its conduction-band bottom 0.06 eV above r²SCAN+rVV10's, whose gap is 0.87 eV with the supercell's settings. These values leave out spin–orbit coupling, which narrows the ground state's gap by 0.65 eV. Unless it is said below, a deep level stays put while those edges move, so its depth changes by that edge's shift.", "At a charge of +3 the hole has a wide orbital made of the band's own states, so that hole's energy is counted from the valence-band top, and moves with it from r²SCAN to HSE06.", "At a charge of 0, it has 1 S at 2.08 Å, and one S atom has moved 1.2 Å away from it. At a charge of +3, with one unpaired electron and 36% of the atoms' spin on two S, it has 1 S at 1.98 Å and 1 Se at 2.27 Å, and one S atom has moved 0.9 Å off its site. At a charge of +4, it has 1 S at 1.98 Å and 1 Se at 2.31 Å, and one S atom has moved 1.3 Å off its site.", "At a charge of +2 it or the atoms near it can rearrange, but the best such structure that was found misses being stable by 0.03 eV where it comes nearest: it has 1 S at 2.03 Å and 1 Se at 2.61 Å.", "These energies put the crystal 21 meV per atom above its competing phases of other formulas, which is within the functional's error, so it is taken as level with them, which narrows the chemical potentials' range or fixes them. From its element at 0 K, whatever else that would form, it costs 0.03 eV less.", "The following capture's numbers are only for information, and aren't settled, since the energy of one of its two charges isn't. At a charge of +3 the defect can capture an electron from the conduction-band bottom, which frees 0.82 eV. Its luminescence isn't settled, since with the atoms held the charge of +2 came out below its relaxed state, so these numbers are only for information. The relaxation is −0.17 eV within the cell, and −0.07 eV with the correction for its size, which would put the emission's peak at 0.89 eV. This capture is at the level (+3/+2), 0.29 eV above the valence-band top and 0.82 eV below the conduction-band bottom. That isn't among the levels above, since the state at a charge of +2 misses being stable by 0.03 eV where it comes nearest. In that state, it has 1 S at 2.03 Å and 1 Se at 2.61 Å.", "That near the valence-band top, and at so high a charge, (+4/+3) may not lie in the gap at all, given the error of the correction for the cell's size. The search stops at a charge of +4, though the defect has more electrons to lose. So a level may be missing, and the formation energy too high where the Fermi level is low.", "The charge +2 may be stable, since it gives way only to a state with a further hole in a wide orbital, which so small a cell favours. So its energy and levels aren't settled. That charge may be the lowest in mid-gap, so the energy there isn't settled.", "These numbers aren't settled, and are only for information. The charges that came out stable are +4, +3 and 0. With the Fermi level at the valence-band top, the formation energy came out at 0.64 eV at a charge of +2. Counted from the valence-band top, the runs put the level (+3/0) at 0.26 eV. In mid-gap the formation energy came out at 1.12 eV.", "With the Fermi level at the valence-band top, the formation energy is 4.37 eV at a charge of −2. By these runs that charge is never stable, and in a larger cell the defect may not keep it.", "The remaining notes are on the crystal's structure and ground state.", "The crystal lies 23 meV per atom above another structure of this formula, one built by analogy with a form of Bi₂Te₂S, in space group R-3m."], "on_the_method": {"known_error": "This sort of defect wasn't checked systematically, but donors' levels deeper than 0.1 eV were 0.4 eV from measured ones on average, and anion vacancies' 0.6 eV; formation energies were 0.5 eV off for Schottky and Frenkel pairs, nearly all in halides, and a like calculation of neutral oxygen vacancies was 0.8 eV off."}}, "run_times": {"this_property": ["Our DFT code, r²SCAN single point, 2 runs (5 atoms): 7 s (100 k-points) and 9 s (338 k-points) on 4 vCPUs (AMD EPYC).", "Our DFT code, r²SCAN single point with band energies, 2 runs (5 atoms, 200 k-points): 10 s (bands at 7 k-points) and 19 s (bands at 104 k-points) on 4 vCPUs (AMD EPYC).", "Our DFT code, HSE06 single point with band energies (5 atoms, 121 k-points, bands at 5 k-points): 90 s on 16 vCPUs (AMD EPYC).", "Our DFT code, r²SCAN single point with band energies (5 atoms, 144 k-points, bands at 4 k-points): 7 s on 4 vCPUs (AMD EPYC).", "Our DFT code, r²SCAN DFPT Γ-point phonons, permittivity and Born charges with their ground state (5 atoms, 200 k-points, 675-point k-mesh for the density and further k-points of its own for the field's response): 69 s on 16 vCPUs (AMD EPYC).", "pydefect, finite-size charge corrections, 27 runs: 2 to 4 s each on 4 vCPUs, summing to 72 s.", "Its runs, timed or not, include those on the perfect crystal, and any on an element, but not those behind its hull of competing phases."]}}